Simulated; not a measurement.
{"formula": "CeO2", "space_group": "Fm-3m", "property": "relaxed structure and ground state", "method": {"name": "vdW-DF3-opt2", "program": "VASP 6.6.1", "in_general": "The crystal is relaxed with density functional theory in VASP, a plane-wave PAW code, using vdW-DF3-opt2, a nonlocal van der Waals functional, with spin. DFT starts from a learned potential's guess (PET-MAD or PET-OMat) where that lies near the starting structure, and from the starting structure too where the guess goes far. A few collinear magnetic orders are tried wherever a moment survives, and the relaxation keeps the starting symmetry unless such an order lowers it. All this is at 0 K, for perfectly ordered crystals, without zero-point energy, spin–orbit coupling or a Hubbard U. VASP gives the energies, forces and stresses, and our own optimiser moves the atoms and the cell, with the stress corrected for the finite cutoff."}, "values": {"volume_Å3_per_atom": 13.39, "density_g_per_cm3": 7.12, "formation_energy_eV_per_atom": -3.641, "band_gap_eV": 1.87, "least_direct_gap_eV": 1.96, "magnetic_order": "none"}, "structure": {"cell": {"a": 5.436}, "sites": [["Ce", "4a", 0, 0, 0], ["O", "8c", 0.25, 0.25, 0.25]], "relaxed_in": "vdW-DF3-opt2", "starting_structure": "a measured one from the Crystallography Open Database", "before_relaxation": {"space_group": "Fm-3m", "cell": {"a": 5.41}, "sites": [["Ce", "4a", 0, 0, 0], ["O", "8c", 0.25, 0.25, 0.25]]}}, "measured": ["Measured at 295 K: a = 5.410 Å (Artini et al., Inorganic Chemistry, 2015; COD 4343161). The relaxed volume is 1.4% larger."], "notes_on_the_results": {"notes": ["Relaxed CeO₂: space group Fm-3m, 3 atoms in the primitive cell, 13.39 Å³ per atom, 7.12 g/cm³", "Neighbours: Ce has 8 O at 2.35 Å [CeO₈ cube]. O has 4 Ce at 2.35 Å. The shortest Ce–Ce distance is 3.84 Å.", "Formation energy: −3.641 eV per atom, from fcc Ce (space group Fm-3m) and O₂ molecules.", "Magnetism: no moments survive from a start with parallel spins.", "Band gap (vdW-DF3-opt2): 1.87 eV, indirect, from a point near k = (0.53, 0.53, 0) to L. The least direct gap is 1.96 eV, at a point near k = (0.56, 0.56, 0). Here k is in the reciprocal axes of the conventional cell."]}, "run_times": {"this_calculation": ["VASP, vdW-DF3-opt2 single point, 2 runs (3 atoms): 17 s (5×5×5 k-mesh, spin-polarised, light settings) and 48 s (8×8×8 k-mesh) on 16 vCPUs (AMD EPYC).", "The learned potential PET-OMat, finite-difference Hessian to precondition DFT's relaxation (3 atoms): 8 s on 4 vCPUs (AMD EPYC).", "VASP, vdW-DF3-opt2 relaxation (3 atoms, 5×5×5 k-mesh, 3 steps): 29 s on 16 vCPUs (AMD EPYC).", "VASP, vdW-DF3-opt2 single point with band energies (3 atoms, 6×6×6 k-mesh, bands at 91 k-points): 27 s on 16 vCPUs (AMD EPYC).", "Together these used 33 vCPU-minutes."]}}